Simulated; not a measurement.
{"formula": "La3AgSiS7", "space_group": "P6_3", "property": "surface energy and band edges", "of": {"face": "(1 0 -1 1)", "terminations": ["S, with half a plane of S at 0.44 Å, Ag at 0.99 Å, La (out of LaS) at 1.40 Å and La2S2 at 2.06 Å beneath it as cut", "S (out of LaS), with half a plane of S at 0.82 Å, La at 1.21 Å and SiS at 1.77 Å beneath it as cut"]}, "method": {"name": "r²SCAN on a slab, with HSE06 for the band edges that are marked so", "program": "dft", "known_error": "In our tests on ten faces, ionisation energies were on average 0.4 eV off in HSE06 and 0.8 in r²SCAN, and up to 1.1 and 1.7 too low (MgO), and seven faces' affinities 0.3 and 0.4 eV off on average, and up to 0.9 and 1.2; the surface energy is untested."}, "notes": ["The band edges are the crystal's own, and leave out the face's states in the gap, which either side may hold.", "The cut isn't flat, but goes round some atoms.", "The cut breaks 15.0 La–S (2.92 to 3.15 Å), 0.9 Ag–Ag (2.91 Å) and 0.9 Ag–La (3.33 Å) bonds per nm², for the two new faces together.", "The Ag–Ag and Ag–La pairs were taken for bonds by their distances alone. Here those atoms are at most weakly bonded to each other, so those pairs are better read as contacts.", "The slab's two sides differ, so its energy and stress are their means, and any pair of numbers is in the order of the terminations.", "The slab is bare and stoichiometric. A learned potential (PET-OMat) chose its cut and starting positions, from which r²SCAN relaxed it, with its middle held. A reconstruction may have been missed.", "The remaining notes are on the crystal's structure and ground state.", "r²SCAN puts Cu's and Ag's filled d levels too high, so such a compound's gap is typically 0.6 to 1.1 eV too narrow, and can close."], "caution": "Some of these results are doubtful; see the notes after them.", "values": {"mean_surface_energy_J_per_m2": 0.69, "ionisation_energy_eV": [5.8, 6.49], "electron_affinity_eV": [3.54, 4.23], "ionisation_energy_hse06_eV": [6.16, 6.88], "electron_affinity_hse06_eV": [3.36, 4.08], "filled_surface_states_above_valence_top_eV": 0.92, "mean_tensile_surface_stress_averaged_over_directions_N_per_m": 0.2, "outer_atoms_move_out_from_slab_middle_A": [{"S": -0.15}, {"S": 0.11}]}, "structure": {"cell": {"a": 10.497, "c": 5.817}, "sites": [["Ag", "2a", 0, 0, 0], ["La", "6c", 0.121, 0.3596, 0.0363], ["Si", "2b", "1/3", "2/3", 0.6251], ["S", "2b", "1/3", "2/3", 0.2638], ["S", "6c", 0.0868, 0.2637, 0.5243], ["S", "6c", 0.1194, 0.5935, 0.7659]], "relaxed_in": "r²SCAN", "starting_structure": "a measured one from the Crystallography Open Database", "slab": {"atoms": 120, "thickness_A": 24.5, "surface_cell": {"a": 10.5, "b": 12.0, "gamma": 64.1}}}, "ground_state": {"method": "r²SCAN", "program": "dft", "energy_above_hull_meV_per_atom": 0, "magnetic_order": "none"}, "notes_on_the_results": {"notes": ["Relaxing moves Ag atoms by up to 1.2 Å, so the values are of a face that has rearranged, and may no longer end as it was cut."]}, "run_times": {"this_property": ["The learned potential PET-OMat, first guess at the structure, which DFT may not use (24 atoms): 8 s on 4 vCPUs (Intel Xeon).", "The learned potential PET-OMat, screening and relaxations of candidate slabs, 4 runs (at most 128 atoms): from 48 s (1 face) to 4.6 min (13 faces) on 16 vCPUs, summing to 8.3 min.", "r²SCAN relaxation in a fixed cell, 10 runs (cell with vacuum): from 36 s (48 atoms, 3 k-points, 6 steps) to 4.6 min (120 atoms, 4 k-points, 9 steps) on 16 vCPUs (AMD EPYC), summing to 15 min.", "r²SCAN single point, 24 runs: from 16 s (48 atoms, 3 k-points, cell with vacuum) to 12 min (120 atoms, 30 k-points, cell with vacuum) on 16 vCPUs (AMD EPYC), summing to 34 min.", "r²SCAN single point, 4 runs (24 atoms): from 16 s (20 k-points) to 49 s (40 k-points) on 4 vCPUs (AMD EPYC), summing to 2.2 min.", "r²SCAN single point with band energies, 5 runs (cell with vacuum): from 2.3 min (72 atoms, 8 k-points, bands at 13 k-points) to 9.2 min (120 atoms, 4 k-points, bands at 14 k-points) on 16 vCPUs (AMD EPYC), summing to 19 min.", "r²SCAN single point with band energies, 2 runs (24 atoms, bands at 1 k-point): 15 s (16 k-points) and 23 s (36 k-points) on 4 vCPUs (AMD EPYC).", "HSE06 single point with band energies (24 atoms, 36 k-points, bands at 2 k-points): 53 s on 32 vCPUs (Intel Xeon).", "HSE06 single point, 5 runs (cell with vacuum): from 12 min (48 atoms, 3 k-points) to 49 min (72 atoms, 2 k-points) on 16 vCPUs (AMD EPYC), summing to 2.7 h.", "Together these used 65 vCPU-hours.", "These runs were for 8 cuts of its faces together."]}}